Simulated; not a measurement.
{"film": "Rh", "face": "Rh(111)", "precursor": "Rh(acac)(cod)", "co_reactants": ["CH3OH"], "abbreviations": {"Hacac": "acetylacetone (enol), C5H8O2", "acac": "acetylacetonate, C5H7O2", "cod": "1,5-cyclooctadiene, C8H12"}, "about": "A calculated cycle of thermal atomic layer deposition (ALD), in growth on one face of the film itself, so it says nothing of nucleation on another material. Its values are calculated, and use a measurement only where they say so. The precursor and the process may never have been tried, and volatility wasn't calculated. * marks an adsorbed species, (g) a gas and (s) a solid. Formulas show which atoms are joined, and no multiple bonds.", "caveat": "In rev-vdW-DF2's tests of this slab with Cl, CO and an adatom, a finer k-mesh than the energies' moved an energy of adsorption by up to 0.01 eV (0.6%), a wider cell (where the site was the same) by 0.04 eV (2.1%), and more held layers by 0.06 eV (3.0%), where the percentages are of those energies' mean size. The clean slab has no moment in rev-vdW-DF2, but r²SCAN+rVV10 has a magnetic state that is 3 meV an atom lower, which isn't used.", "series": ["Thermal ALD on Rh(111) with CH3OH, in which the metal's precursor changes", "Thermal ALD on Rh(111) from Rh(acac)(cod), in which the co-reactant changes", "Thermal ALD from Rh(acac)(cod) and CH3OH, in which the film or its face changes"], "conditions": "Rh(acac)(cod) at 10 Pa for 2 s, then CH3OH at 100 Pa for 10 s, each followed by 5 s in vacuum.", "method": {"slab": "The slab was cut from the crystal at rev-vdW-DF2's lattice (a = 3.811 Å), and is 6.6 Å thick, with its lowest 50% of atoms held.", "dft": "Plane-wave PAW DFT in our DFT code. Each adsorbed fragment and each step was calculated alone on a slab about 11 to 14 Å wide. Learned potentials proposed poses and paths, and rev-vdW-DF2 gave the structures and the adsorbates' harmonic vibrations. r²SCAN+rVV10, optB88-vdW and RPBE are single points on those. optB88-vdW is close kin to rev-vdW-DF2, so their agreement shows little. RPBE has no dispersion, and can leave a molecule unbound on those structures, which acts as a false barrier to its landing, so its kinetics means little for bulky precursors.", "network": "The steps were listed by rule: the loss of each ligand, the scissions of small fragments, chosen transfers of H and of ligands, and the ways to volatile products. A step outside that list may be faster. A metal complex or silane that any of our cycles doses is taken only in the pose in which it lands, even where a step makes it on the face. Some have a form that is lower by 0.2 to about 2 eV, so such a step can be far too slow. A larger ligand breaks down only by the one or two routes that a rough search with the learned potential PET-MAD found easiest, and takes H in one order. That choice matters: for one Ru precursor, adding other cycles' carbon fragments cut the growth 7 to 600 times, and the precursor's own deposition thousands of times.", "rates": "Harmonic transition-state theory, on the adsorbates' own modes less a saddle's lowest, with those under 50 cm⁻¹ raised to that, and ideal gases with their full entropy. There's no tunnelling, and equivalent paths count once. Diffusion and a molecule's landing in its adsorbed state are assumed to have no barrier. An atom joins or leaves a solid, with no barrier, as a bare adatom. On a flat face a lone one usually lies well above the solid, so the last ligand may leave more easily at a real step or island. A metal atom can also do so with one of the face's O, as at a kink, and in a further run with one halogen. Either can give etching, which may or may not be real. Where DFT's layers of a compound film's own elements, or of Al or Zn, gather into islands, atoms also pass straight between those and the solids, which can speed etching as well as growth, though a step's values are a lone adatom's. Other atoms first have to leave theirs.", "simulation": "Our own mean-field rate equations, with 15 sites a nm² and nothing fitted to measurements, ran from the clean face for up to 100 cycles. Residues can go on building up for thousands, so even a growth that isn't marked as still changing may later fall, or stop. By-products never return, one with a metal, Si or B but no C or H leaves no faster than its vapour pressure in that functional allows (where it isn't also a reactant, and the calculated solids and 100 Pa of O2 can make it up; RPBE's is often many powers of ten above the others', and can give false etching), and the face keeps its structure. In a cycle, residues stay on top and block the face, and a solid that their chemical potentials favour is only noted. The precursor was also run by itself, on the steps that all its cycles on this face share, and once more with its metal's carbides, nitrides, oxides and phosphides free to grow and one atomic layer of the film within reach. Any carbon of its own can also become graphite, with no barrier, in a third such run, and in no other. In those three its own O, and its N except on a nitride, are crowded as its other fragments are. No other solid has a surface of its own, so the model can miss the growth of an oxide that ends a real window. The cycles ended sooner only where they repeated exactly, or were very slow to integrate. Any others are marked as still changing if their deposit varied by over 5% plus 0.005 atoms a nm² in the last 30, unless they swing. A swing's mean can depend on the time steps. Bare foreign adatoms that are under 1e-20 a site name no solid, unless the face also holds islands of them, or bare carbon chains.", "crowding": "A fragment's binding weakens as in DFT's layers of it, or of one with the same two or more atoms other than H, and steeply beyond the densest, which a small cell can make too sharp for a large ligand. Any other, and NH3, is raised by the layer's spreading pressure times its van der Waals footprint, and if it's volatile by at most its binding. Any attraction in DFT's layers is left out, unless single atoms gather into islands. A gas with a calculated vapour pressure counts as volatile above 1e-4 Pa, a sharp switch that can itself start or stop the growth. Only this cycle's own layers lend their curves, so another cycle on this face may crowd the same fragment differently. A molecule that may lie on top of the layer takes almost no room, so one that evaporates slowly can pile up past a layer. A metal complex's saddle is raised as its reactants are, and any other by the mean of its two sides. There are no hydrogen bonds between unlike species, so NH3 and H2O are hindered too much. In 5678 of our rev-vdW-DF2 calculations of a fragment or a saddle in a layer of another, made after this rule was chosen, the mean rise was 0.52 eV, and 0.80 eV by this rule, whose mean error was 0.50 eV (77% of the rises' mean size). 40% of those layers were of O, CO, Cl or F, and 75% on pure metals. A full layer can jam, since a step's products need their whole size in it, which can give a false lack of growth. Growth can be very sensitive to those sizes: making one residue 7% smaller cut one cycle's a hundredfold, and giving fragments that differ only in H their own sizes, in place of one, moved some onsets by over 200 K, in several functionals alike. The model also assumes that H crowds only H, that bare metal atoms crowd only each other, that a co-reactant's own O, N, halogen, Si, B, Al or Zn species crowd only each other (but for O beside a halide or oxide precursor), and that all the rest crowd each other. In DFT's layers those groups do crowd each other. The assumption stands in for a real layer's defects and for reactions on top of it, so the groups' amounts can add up to more than a real face holds. One further run has a single group. Where a layer was calculated in two cells, and its lone fragment binds more strongly in the wider one than in the narrower, that gain counts as part of the crowding here, also for the fragments that take its curve, and so isn't in the printed steps."}, "checks_against_measurements": ["This model missed our pass mark against published processes (70% of each outcome right, and temperatures within 50 K, better than guessing their median and 75% in order). So did an earlier version, whose cases guided its changes. It ran at its own doses, on flat faces, and is fitted to no case, but wasn't built blind to any. Growth counted, self-limited or not, at any temperature that the paper tried, unless one foreign solid stayed favoured. The figures are rev-vdW-DF2's. Its new cases are too few for a pass. Of 6 processes that grew the metal, it grew it in 3, but all of those are just old cases with one more dose. In 6 that grew an oxide or a nitride, it grew no metal, but nothing else either. For 7 precursors, its temperatures of decomposition were a mean 219 K from the published ones (42% of the absolute temperature; +162 K with its sign), or 120 K (23%; +40 K) if their carbon can become graphite, against 85 K for guessing their median. Many of the published ones are only upper bounds, and one is disputed. On the old cases, which are no test of the changes, it grew the metal in 19 of the 24 that did (RPBE in 4, and rev-vdW-DF2 in 2 if every adsorbate crowds every other), and wrongly in 3 of the 11 that didn't. It was off by 78 K (16%; +58 K) in 18 lowest reported temperatures of growth, against 47 K for guessing, and by 267 K (50%; +255 K) in 8 of decomposition, or 126 K (24%; +37 K) with graphite, against 86 K. Temperatures outside 50 to 650 °C count as those ends, and without graphite 9 of the 15 precursors didn't decompose below 650 °C. Most of the processes that grew the metal burn the ligands of Ru, Rh or Ir, and none confirms the model's growth from a chloride, or of a silicide or an aluminide.", "Against the tabulated enthalpies of 26 whole reactions of 12 precursors (halides, carbonyls and RuO₄), for each molecule of precursor, the mean absolute error was 1.57 eV (47% of the mean size) in rev-vdW-DF2, 1.59 (47%) in r²SCAN+rVV10, 1.94 (57%) in optB88-vdW and 1.76 (52%) in RPBE. Every one was too far uphill in every method, so the methods' spread doesn't show this error. VASP repeated three of them in all but RPBE, and was a further 0.05 to 0.36 eV uphill (2% to 13% of the error). In rev-vdW-DF2, 93 differences between them of over 0.3 eV (5.1 on average) were 15% off, and 95% had the right sign. So rev-vdW-DF2 missed our pass mark (0.5 eV and 15%). For 3 that burn two precursors' ligands, the mean absolute error was 5.53 eV (8.9% of the mean size) in rev-vdW-DF2, 4.46 (7.1%) in r²SCAN+rVV10, 5.67 (9.1%) in optB88-vdW and 4.88 (7.8%) in RPBE. So rev-vdW-DF2 missed our pass mark (the same).", "Against 15 barriers of small molecules on Ru, Rh, Ir and NiAl, derived from measurements (three are those of functionals that match molecular beams, one of them RPBE), the mean absolute error was 0.41 eV (46% of the mean size) in rev-vdW-DF2, 0.50 (55%) in r²SCAN+rVV10, 0.35 (39%) in optB88-vdW and 0.16 (18%) in RPBE. On average rev-vdW-DF2 put the 7 from the gas 0.56 eV (77%) too low, the 5 splittings on the surface 0.29 eV (31%) too low and the 3 recombinations 0.28 eV (22%) too high. In rev-vdW-DF2, 29 differences between them of over 0.2 eV (0.87 on average) were 58% off, and 86% had the right sign. So rev-vdW-DF2 missed our pass mark (0.2 eV and 25%, with differences under 50% off and 85% right in sign). RPBE met it. Trends between faces are barely tested. No measured case had a halogen, a precursor or a large ligand, or was on Mo or a silicide.", "Against 9 binding energies of H, O and small molecules on Ru, Rh and Ir, derived from measurements, the mean absolute error was 0.33 eV (29% of the mean size) in rev-vdW-DF2, 0.49 (43%) in r²SCAN+rVV10, 0.33 (29%) in optB88-vdW and 0.29 (25%) in RPBE. In rev-vdW-DF2, all of them were too strong. RPBE's error is mostly that of NH₃ and two alkanes, which it binds too weakly or not at all. In rev-vdW-DF2, 7 differences between them of over 0.2 eV (0.61 on average) were 25% off, and 100% had the right sign. So rev-vdW-DF2 missed our pass mark (0.2 eV and 25%, with differences under 50% off and 85% right in sign). Trends between faces are barely tested. No measured case had a halogen, a precursor or a large ligand, or was on Mo or a compound."], "this_network": {"fragments": 84, "steps": {"with a saddle": 112, "with an estimated top": 3}, "layers": 12}, "how_steps_are_given": "Each functional's list is the reaction energy and the barrier (electronic, in eV), and log10 of the rate constant per second at 200, 300 and 400 °C. All are for the bare face, and count from reactants that lie apart, so crowding changes them. A rate is the constant times each reactant's coverage, and a landing's is for one site at its dose's pressure. The bonds and the prefactor are rev-vdW-DF2's, and the prefactor goes with the electronic barrier at 300 °C. The lists of fastest steps rank only scissions, chosen transfers and desorption, and not additions or most other reverse steps, which may be faster.", "cycle": {"simulation": "rev-vdW-DF2's at 400 °C", "outcome": "no growth of Rh, with solid C favoured", "route": "A closed route for one unit of film, which doesn't run at any useful rate. It's pieced together from the commonest steps in any of that simulation's cycles, with a preference for taking up a co-reactant and for ordinary by-products.", "net": {"reaction": "Rh(acac)(cod)(g) + 3/4 CH3OH(g) → Rh(s) + CH2CO(g) + 5 C2H4(g) + 7/4 CO(g)", "electronic energy, and free energy at 200, 300 and 400 °C with each gas at 1 bar, in eV": {"rev-vdW-DF2": [6.03, 0.48, -0.55, -1.57], "r²SCAN+rVV10": [6.63, 1.08, 0.05, -0.97], "optB88-vdW": [5.77, 0.22, -0.81, -1.83], "RPBE": [4.2, -1.35, -2.38, -3.39]}, "agreement": "The functionals disagree on the sign at 300 °C, where they differ by up to 2.43 eV, or 256% of its mean size.", "by_other_methods": {"about": "Enthalpy at 298 K, partly from measurement. The gases and the solid's free atoms are in each method, in Gaussians, with rev-vdW-DF2's vibrations. The atoms condense by their elements' measured enthalpies of sublimation (CRC Handbook, 2000), and a compound forms from its elements in rev-vdW-DF2. It has no spin–orbit coupling, whose lowering of a heavy atom would put deposition further downhill. No rate or simulation uses it. Against the tabulated enthalpies of 12 reductions of gaseous halides and oxides by H₂, the mean absolute error was 0.46 eV (20% of the mean size) in ωB97M-V, 0.55 (23%) in ωB97M(2) and 0.35 (15%) in CCSD(T). So ωB97M-V missed our pass mark (0.5 eV and 15%). On the 26 reactions by which the slabs' methods were checked, the mean absolute error was 0.72 eV (21% of the mean size) in ωB97M-V, 0.85 (25%) in ωB97M(2) and 0.32 (9.4%) in CCSD(T). On the 3 that burn ligands, the mean absolute error was 1.68 eV (2.7% of the mean size) in ωB97M-V, 1.68 (2.7%) in ωB97M(2) and 0.32 (2.1%) in CCSD(T) (on the 1 that gave a value). No scored case had Rh or Ir.", "enthalpy_at_25_°C_eV": {"CCSD(T)": 4.58, "ωB97M-V": 4.33, "ωB97M(2)": 4.94}}}, "doses": [{"dose": "Rh(acac)(cod)", "sum": "Rh(acac)(cod)(g) + 3 CCHCHCHCCHCHC* → Rh(s) + CH2CO(g) + 6 CCHCHC* + 5 C2H4(g) + CO(g)", "steps": [{"step": "Rh(acac)(cod)(g) → Rh(acac)(cod)*", "rev-vdW-DF2": [-2.69, 0.0, 3.7, 3.6, 3.6], "r²SCAN+rVV10": [-3.38, 0.0, 3.7, 3.6, 3.6], "optB88-vdW": [-2.74, 0.0, 3.7, 3.6, 3.6], "RPBE": [0.5, 0.5, -8.7, -7.8, -7.1]}, {"step": "Rh(acac)(cod)* → Rh(cod)* + acac*", "rev-vdW-DF2": [0.01, 0.35, 10.0, 10.7, 11.2], "r²SCAN+rVV10": [0.12, 0.48, 8.7, 9.6, 10.3], "optB88-vdW": [0.04, 0.36, 9.9, 10.6, 11.1], "RPBE": [-0.37, 0.08, 12.9, 13.1, 13.1], "bonds_at_the_saddle": "Rh–O 3.06 Å", "log10_prefactor": 13.8}, {"step": "Rh(cod)* → Rh(cyclo[CH2CH2CHCHCH2CHCHCH])* + H*", "rev-vdW-DF2": [0.12, 0.98, 3.3, 4.9, 6.0], "r²SCAN+rVV10": [0.09, 0.9, 4.1, 5.5, 6.6], "optB88-vdW": [0.18, 1.06, 2.4, 4.2, 5.4], "RPBE": [0.2, 1.36, -0.8, 1.5, 3.2], "bonds_at_the_saddle": "C–H 1.18 Å", "log10_prefactor": 13.5}, {"step": "Rh(cyclo[CH2CH2CHCHCH2CHCHCH])* → Rh* + cyclo[CH2CH2CHCHCH2CHCHCH]*", "note": "Its top is the highest of several saddles.", "rev-vdW-DF2": [0.19, 1.14, 1.4, 3.3, 4.5], "r²SCAN+rVV10": [-0.02, 1.01, 2.8, 4.4, 5.5], "optB88-vdW": [0.3, 1.21, 0.6, 2.6, 4.0], "RPBE": [1.02, 1.96, -7.3, -4.0, -1.6], "bonds_at_the_saddle": "Rh–C 2.02 Å", "log10_prefactor": 13.3}, {"step": "cyclo[CH2CH2CHCHCH2CHCHCH]* → cyclo[CH2CHCHCHCH2CHCHCH]* + H*", "rev-vdW-DF2": [-0.43, 0.4, 9.9, 10.5, 10.9], "r²SCAN+rVV10": [-0.5, 0.38, 10.1, 10.6, 11.0], "optB88-vdW": [-0.34, 0.5, 8.9, 9.6, 10.2], "RPBE": [-0.25, 0.55, 8.4, 9.2, 9.8], "bonds_at_the_saddle": "C–H 1.48 Å", "log10_prefactor": 14.0}, {"step": "cyclo[CH2CHCHCHCH2CHCHCH]* → cyclo[CCHCH2CHCHCHCH2CH]* + H*", "rev-vdW-DF2": [0.06, 0.55, 8.6, 9.4, 10.0], "r²SCAN+rVV10": [0.03, 0.55, 8.5, 9.3, 9.9], "optB88-vdW": [0.13, 0.62, 7.8, 8.7, 9.4], "RPBE": [0.11, 0.61, 7.9, 8.8, 9.5], "bonds_at_the_saddle": "C–H 1.62 Å", "log10_prefactor": 14.2}, {"step": "cyclo[CCHCH2CHCHCHCH2CH]* → cyclo[CCCH2CHCHCHCH2CH]* + H*", "rev-vdW-DF2": [-0.12, 0.45, 9.4, 10.1, 10.5], "r²SCAN+rVV10": [-0.14, 0.46, 9.3, 10.0, 10.4], "optB88-vdW": [-0.06, 0.51, 8.8, 9.5, 10.1], "RPBE": [-0.08, 0.5, 8.9, 9.6, 10.1], "bonds_at_the_saddle": "C–H 1.57 Å", "log10_prefactor": 14.0}, {"step": "cyclo[CCCH2CHCHCHCH2CH]* → cyclo[CCCH2CHCHCCH2CH]* + H*", "rev-vdW-DF2": [-0.08, 0.58, 8.2, 9.0, 9.6], "r²SCAN+rVV10": [-0.11, 0.59, 8.0, 8.9, 9.5], "optB88-vdW": [0.08, 0.73, 6.6, 7.7, 8.5], "RPBE": [0.13, 0.79, 6.0, 7.2, 8.1], "bonds_at_the_saddle": "C–H 1.52 Å", "log10_prefactor": 14.1}, {"step": "cyclo[CCCH2CHCHCCH2CH]* → cyclo[CCCH2CHCHCCHCH]* + H*", "rev-vdW-DF2": [-0.29, 0.53, 9.0, 9.7, 10.3], "r²SCAN+rVV10": [-0.36, 0.49, 9.4, 10.1, 10.6], "optB88-vdW": [-0.18, 0.66, 7.6, 8.6, 9.3], "RPBE": [-0.19, 0.64, 7.9, 8.8, 9.5], "bonds_at_the_saddle": "C–H 1.49 Å", "log10_prefactor": 14.4}, {"step": "cyclo[CCCH2CHCHCCHCH]* → cyclo[CCCHCHCCHCHCH]* + H*", "rev-vdW-DF2": [-0.32, 0.69, 7.0, 8.1, 8.8], "r²SCAN+rVV10": [-0.42, 0.64, 7.4, 8.4, 9.2], "optB88-vdW": [-0.28, 0.76, 6.1, 7.4, 8.3], "RPBE": [-0.28, 0.75, 6.2, 7.5, 8.3], "bonds_at_the_saddle": "C–H 1.48 Å", "log10_prefactor": 14.1}, {"step": "cyclo[CCCHCHCCHCHCH]* → CCHCHCHCCHCHC*", "rev-vdW-DF2": [-0.56, 0.98, 3.1, 4.8, 6.1], "r²SCAN+rVV10": [-0.74, 0.96, 3.2, 4.9, 6.2], "optB88-vdW": [-0.52, 1.02, 2.5, 4.4, 5.7], "RPBE": [-0.53, 1.0, 2.8, 4.6, 5.9], "bonds_at_the_saddle": "C–C 1.95 Å", "log10_prefactor": 13.4}, {"step": "acac* → CH3C(O)CHC(CH2)O* + H*", "rev-vdW-DF2": [-0.29, 0.39, 10.5, 11.1, 11.4], "r²SCAN+rVV10": [-0.41, 0.32, 11.2, 11.6, 11.9], "optB88-vdW": [-0.25, 0.46, 9.8, 10.4, 10.9], "RPBE": [-0.26, 0.43, 10.1, 10.7, 11.2], "bonds_at_the_saddle": "C–H 1.42 Å", "log10_prefactor": 14.5}, {"step": "CH3C(O)CHC(CH2)O* → CH2C(O)CHC(CH2)O* + H*", "rev-vdW-DF2": [-0.4, 0.26, 10.7, 10.9, 11.1], "r²SCAN+rVV10": [-0.52, 0.2, 11.3, 11.4, 11.6], "optB88-vdW": [-0.29, 0.39, 9.3, 9.8, 10.2], "RPBE": [-0.12, 0.52, 7.9, 8.7, 9.2], "bonds_at_the_saddle": "C–H 1.44 Å", "log10_prefactor": 13.2}, {"step": "CH2C(O)CHC(CH2)O* → CH2C(O)CHC(CH)O* + H*", "rev-vdW-DF2": [0.54, 1.13, 3.2, 5.1, 6.4], "r²SCAN+rVV10": [0.63, 1.24, 2.0, 4.1, 5.5], "optB88-vdW": [0.62, 1.2, 2.4, 4.4, 5.8], "RPBE": [0.38, 0.99, 4.7, 6.3, 7.4], "bonds_at_the_saddle": "C–H 1.58 Å", "log10_prefactor": 15.0}, {"step": "CH2C(O)CHC(CH)O* → CH2C(O)CHCO* + CH*", "rev-vdW-DF2": [-0.68, 0.52, 7.8, 8.7, 9.4], "r²SCAN+rVV10": [-0.86, 0.52, 7.8, 8.7, 9.4], "optB88-vdW": [-0.59, 0.6, 7.0, 8.1, 8.8], "RPBE": [-0.45, 0.65, 6.4, 7.6, 8.4], "bonds_at_the_saddle": "C–C 1.82 Å", "log10_prefactor": 13.3}, {"step": "CCHCHCHCCHCHC* → CHCHCHC* + CCHCHC*", "times": "4", "rev-vdW-DF2": [0.26, 1.37, -0.4, 2.1, 3.9], "r²SCAN+rVV10": [0.2, 1.45, -1.3, 1.3, 3.2], "optB88-vdW": [0.35, 1.34, -0.1, 2.3, 4.1], "RPBE": [0.24, 1.23, 1.1, 3.3, 4.9], "bonds_at_the_saddle": "C–C 1.98 Å", "log10_prefactor": 14.1}, {"step": "CH2C(O)CHCO* → CH2C(CH)O* + CO*", "rev-vdW-DF2": [-0.26, 0.82, 5.4, 6.9, 7.9], "r²SCAN+rVV10": [-0.28, 0.91, 4.4, 6.1, 7.3], "optB88-vdW": [-0.23, 0.81, 5.5, 7.0, 8.0], "RPBE": [-0.44, 0.6, 7.7, 8.8, 9.6], "bonds_at_the_saddle": "C–C 1.83 Å", "log10_prefactor": 14.1}, {"step": "CH2C(CH)O* → CH2C(C)O* + H*", "rev-vdW-DF2": [-0.1, 0.45, 10.3, 10.9, 11.4], "r²SCAN+rVV10": [-0.17, 0.56, 9.1, 10.0, 10.6], "optB88-vdW": [-0.02, 0.47, 10.1, 10.8, 11.3], "RPBE": [-0.04, 0.23, 12.6, 12.9, 13.1], "bonds_at_the_saddle": "C–H 1.55 Å", "log10_prefactor": 14.9}, {"step": "CH2C(C)O* → CH2CO* + C*", "rev-vdW-DF2": [-0.29, 0.55, 8.4, 9.3, 10.0], "r²SCAN+rVV10": [-0.39, 0.65, 7.3, 8.5, 9.3], "optB88-vdW": [-0.27, 0.54, 8.5, 9.4, 10.1], "RPBE": [-0.27, 0.39, 10.1, 10.8, 11.2], "bonds_at_the_saddle": "C–C 1.99 Å", "log10_prefactor": 14.2}, {"step": "CHCHCHC* → CCHCHC* + H*", "times": "4", "rev-vdW-DF2": [-0.25, 0.33, 10.8, 11.2, 11.5], "r²SCAN+rVV10": [-0.31, 0.3, 11.0, 11.4, 11.7], "optB88-vdW": [-0.21, 0.38, 10.2, 10.7, 11.1], "RPBE": [-0.23, 0.36, 10.4, 10.9, 11.3], "bonds_at_the_saddle": "C–H 1.57 Å", "log10_prefactor": 14.1}, {"step": "CCHCHC* → CHCHC* + C*", "times": "2", "rev-vdW-DF2": [0.54, 1.53, -2.7, 0.0, 2.0], "r²SCAN+rVV10": [0.39, 1.54, -2.8, 0.0, 1.9], "optB88-vdW": [0.56, 1.56, -3.1, -0.3, 1.7], "RPBE": [0.59, 1.58, -3.3, -0.4, 1.6], "bonds_at_the_saddle": "C–C 2.08 Å", "log10_prefactor": 13.5}, {"step": "CHCHC* → CHC* + CH*", "times": "2", "rev-vdW-DF2": [-0.07, 1.14, 2.0, 4.1, 5.5], "r²SCAN+rVV10": [-0.16, 1.19, 1.5, 3.6, 5.1], "optB88-vdW": [0.0, 1.17, 1.7, 3.8, 5.2], "RPBE": [-0.01, 1.18, 1.6, 3.7, 5.2], "bonds_at_the_saddle": "C–C 2.00 Å", "log10_prefactor": 14.1}, {"step": "CH2CO* → CH2CO(g)", "rev-vdW-DF2": [1.78, 1.78, -0.5, 2.7, 4.9], "r²SCAN+rVV10": [2.08, 2.08, -3.7, 0.0, 2.6], "optB88-vdW": [1.71, 1.71, 0.2, 3.3, 5.4], "RPBE": [0.81, 0.81, 9.8, 11.2, 12.1], "log10_prefactor": 18.3}, {"step": "CHC* + H* → C2H2*", "times": "2", "rev-vdW-DF2": [-0.27, 0.7, 6.0, 7.3, 8.3], "r²SCAN+rVV10": [-0.17, 0.75, 5.4, 6.8, 7.8], "optB88-vdW": [-0.4, 0.7, 6.0, 7.3, 8.3], "RPBE": [-0.39, 0.7, 6.0, 7.3, 8.2], "bonds_at_the_saddle": "C–H 1.61 Å", "log10_prefactor": 13.5}, {"step": "CO* → CO(g)", "rev-vdW-DF2": [2.1, 2.1, -5.7, -1.9, 0.7], "r²SCAN+rVV10": [2.3, 2.3, -7.8, -3.7, -0.8], "optB88-vdW": [2.0, 2.0, -4.6, -1.0, 1.5], "RPBE": [1.58, 1.58, -0.2, 2.7, 4.6], "log10_prefactor": 16.6}, {"step": "C* + H* → CH*", "times": "3", "rev-vdW-DF2": [-0.28, 0.74, 5.5, 6.9, 7.8], "r²SCAN+rVV10": [-0.17, 0.82, 4.7, 6.2, 7.3], "optB88-vdW": [-0.35, 0.74, 5.5, 6.9, 7.9], "RPBE": [-0.37, 0.73, 5.6, 7.0, 8.0], "bonds_at_the_saddle": "C–H 1.61 Å", "log10_prefactor": 13.4}, {"step": "2 CH* → C2H2*", "times": "3", "rev-vdW-DF2": [0.46, 1.14, 0.6, 2.8, 4.3], "r²SCAN+rVV10": [0.57, 1.21, -0.1, 2.1, 3.7], "optB88-vdW": [0.4, 1.13, 0.7, 2.9, 4.4], "RPBE": [0.4, 1.13, 0.8, 2.9, 4.4], "bonds_at_the_saddle": "C–C 2.31 Å", "log10_prefactor": 12.8}, {"step": "C2H2* + H* → CH2CH*", "times": "5", "rev-vdW-DF2": [0.42, 0.63, 6.1, 7.3, 8.2], "r²SCAN+rVV10": [0.46, 0.67, 5.7, 7.0, 7.9], "optB88-vdW": [0.37, 0.64, 6.0, 7.3, 8.1], "RPBE": [0.35, 0.62, 6.2, 7.4, 8.3], "bonds_at_the_saddle": "C–H 1.50 Å", "log10_prefactor": 12.9}, {"step": "CH2CH* + H* → C2H4*", "times": "5", "rev-vdW-DF2": [0.07, 0.52, 7.1, 8.2, 8.9], "r²SCAN+rVV10": [0.17, 0.62, 6.1, 7.3, 8.2], "optB88-vdW": [-0.08, 0.48, 7.6, 8.6, 9.3], "RPBE": [-0.13, 0.49, 7.5, 8.5, 9.2], "bonds_at_the_saddle": "C–H 1.61 Å", "log10_prefactor": 12.8}, {"step": "C2H4* → C2H4(g)", "times": "5", "rev-vdW-DF2": [1.26, 1.26, 3.3, 5.4, 6.9], "r²SCAN+rVV10": [1.49, 1.49, 0.7, 3.3, 5.1], "optB88-vdW": [1.23, 1.23, 3.6, 5.7, 7.2], "RPBE": [0.51, 0.51, 11.2, 12.0, 12.5], "log10_prefactor": 16.5}, {"step": "Rh* → Rh(s)", "reaction_energy_eV": {"rev-vdW-DF2": -1.55, "r²SCAN+rVV10": -1.62, "optB88-vdW": -1.47, "RPBE": -1.36}}]}, {"dose": "CH3OH", "sum": "6 CCHCHC* + 3/4 CH3OH(g) → 3 CCHCHCHCCHCHC* + 3/4 CO(g)", "steps": [{"step": "CH3OH(g) → CH3OH*", "times": "3/4", "rev-vdW-DF2": [-0.66, 0.0, 5.2, 5.1, 5.1], "r²SCAN+rVV10": [-0.82, 0.0, 5.2, 5.1, 5.1], "optB88-vdW": [-0.7, 0.0, 5.2, 5.1, 5.1], "RPBE": [-0.03, 0.0, 1.8, 2.0, 2.2]}, {"step": "CH3OH* → CH2OH* + H*", "times": "3/4", "rev-vdW-DF2": [-0.13, 0.68, 6.4, 7.4, 8.1], "r²SCAN+rVV10": [-0.22, 0.65, 6.8, 7.7, 8.4], "optB88-vdW": [-0.04, 0.79, 5.2, 6.4, 7.3], "RPBE": [0.12, 0.89, 4.1, 5.5, 6.5], "bonds_at_the_saddle": "C–H 1.47 Å", "log10_prefactor": 13.4}, {"step": "CH2OH* → CHOH* + H*", "times": "3/4", "rev-vdW-DF2": [-0.22, 0.37, 10.1, 10.6, 10.9], "r²SCAN+rVV10": [-0.23, 0.31, 10.7, 11.1, 11.4], "optB88-vdW": [-0.12, 0.48, 9.0, 9.6, 10.1], "RPBE": [-0.21, 0.48, 8.9, 9.6, 10.1], "bonds_at_the_saddle": "C–H 1.53 Å", "log10_prefactor": 13.8}, {"step": "CHOH* → COH* + H*", "times": "3/4", "rev-vdW-DF2": [-0.88, 0.03, 13.0, 13.0, 13.0], "r²SCAN+rVV10": [-1.01, 0.0, 13.0, 13.1, 13.1], "optB88-vdW": [-0.78, 0.11, 12.2, 12.3, 12.3], "RPBE": [-0.8, 0.07, 12.6, 12.6, 12.7], "bonds_at_the_saddle": "C–H 1.32 Å", "log10_prefactor": 13.3}, {"step": "COH* → CO* + H*", "times": "3/4", "rev-vdW-DF2": [-0.71, 0.99, 3.8, 5.3, 6.4], "r²SCAN+rVV10": [-0.77, 1.05, 3.1, 4.8, 6.0], "optB88-vdW": [-0.72, 1.02, 3.5, 5.1, 6.2], "RPBE": [-0.72, 1.05, 3.1, 4.8, 6.0], "bonds_at_the_saddle": "O–H 1.34 Å", "log10_prefactor": 14.0}, {"step": "CCHCHC* + H* → CHCHCHC*", "times": "3", "rev-vdW-DF2": [0.25, 0.58, 7.1, 8.2, 9.0], "r²SCAN+rVV10": [0.31, 0.62, 6.7, 7.8, 8.7], "optB88-vdW": [0.21, 0.58, 7.0, 8.1, 8.9], "RPBE": [0.23, 0.59, 7.0, 8.1, 8.9], "bonds_at_the_saddle": "C–H 1.57 Å", "log10_prefactor": 13.3}, {"step": "CHCHCHC* + CCHCHC* → CCHCHCHCCHCHC*", "times": "3", "rev-vdW-DF2": [-0.26, 1.11, 1.0, 3.1, 4.6], "r²SCAN+rVV10": [-0.2, 1.25, -0.5, 1.9, 3.6], "optB88-vdW": [-0.35, 0.99, 2.3, 4.2, 5.5], "RPBE": [-0.24, 0.99, 2.3, 4.2, 5.5], "bonds_at_the_saddle": "C–C 1.98 Å", "log10_prefactor": 12.9}, {"step": "CO* → CO(g)", "times": "3/4", "values": "as above"}]}]}, "competing_reactions": {"fastest_steps_of_each_reactant_and_ligand": {"Rh(acac)(cod)*": [{"step": "Rh(acac)(cod)* → Rh(cod)* + acac*", "values": "as above"}, {"step": "Rh(acac)(cod)* → Rh(CH3C(O)CHC(CH2)O)(cod)* + H*", "rev-vdW-DF2": [-0.3, 0.44, 9.5, 10.1, 10.5], "r²SCAN+rVV10": [-0.43, 0.38, 10.1, 10.6, 11.0], "optB88-vdW": [-0.22, 0.55, 8.4, 9.2, 9.8], "RPBE": [-0.17, 0.55, 8.3, 9.1, 9.7], "bonds_at_the_saddle": "C–H 1.40 Å", "log10_prefactor": 14.0}, {"step": "Rh(acac)(cod)* → Rh(cyclo[CH2CH2CHCHCH2CHCHCH])(acac)* + H*", "rev-vdW-DF2": [-0.28, 0.74, 6.5, 7.6, 8.4], "r²SCAN+rVV10": [-0.43, 0.71, 6.8, 7.8, 8.6], "optB88-vdW": [-0.13, 0.89, 4.9, 6.2, 7.2], "RPBE": [0.23, 1.06, 3.1, 4.8, 6.0], "bonds_at_the_saddle": "C–H 1.54 Å", "log10_prefactor": 14.1}, {"step": "Rh(acac)(cod)* → Rh(acac)(cod)(g)", "rev-vdW-DF2": [2.69, 2.69, -8.6, -3.6, -0.1], "r²SCAN+rVV10": [3.38, 3.38, -16.0, -9.6, -5.2], "optB88-vdW": [2.74, 2.74, -9.2, -4.1, -0.5], "RPBE": [-0.5, 0.0, 13.0, 13.1, 13.1], "log10_prefactor": 20.0}], "CH3OH*": [{"step": "CH3OH* → CH3OH(g)", "rev-vdW-DF2": [0.66, 0.66, 9.6, 10.7, 11.4], "r²SCAN+rVV10": [0.82, 0.82, 7.9, 9.2, 10.1], "optB88-vdW": [0.7, 0.7, 9.2, 10.3, 11.1], "RPBE": [0.03, 0.03, 13.0, 13.1, 13.1], "log10_prefactor": 16.5}, {"step": "acac* + CH3OH* → Hacac* + CH3O*", "rev-vdW-DF2": [-0.09, 0.21, 9.6, 9.9, 10.1], "r²SCAN+rVV10": [-0.12, 0.2, 9.8, 10.0, 10.2], "optB88-vdW": [-0.05, 0.22, 9.6, 9.8, 10.0], "RPBE": [0.11, 0.47, 6.9, 7.6, 8.1], "bonds_at_the_saddle": "O–H 1.90 Å, O–H 1.01 Å", "log10_prefactor": 11.8}, {"step": "CH3OH* → CH2OH* + H*", "values": "as above"}], "acac*": [{"step": "acac* → CH3C(O)CHC(CH2)O* + H*", "values": "as above"}, {"step": "acac* + CH3OH* → Hacac* + CH3O*", "values": "as above"}], "cod*": [{"step": "cod* → cyclo[CH2CH2CHCHCH2CHCHCH]* + H*", "rev-vdW-DF2": [-0.63, 0.23, 11.5, 11.7, 11.9], "r²SCAN+rVV10": [-0.7, 0.22, 11.5, 11.7, 11.9], "optB88-vdW": [-0.54, 0.31, 10.6, 11.0, 11.3], "RPBE": [-0.46, 0.35, 10.1, 10.6, 11.0], "bonds_at_the_saddle": "C–H 1.33 Å", "log10_prefactor": 13.7}, {"step": "cod* → cod(g)", "rev-vdW-DF2": [2.06, 2.06, -3.5, 0.4, 3.1], "r²SCAN+rVV10": [2.57, 2.57, -9.0, -4.1, -0.8], "optB88-vdW": [1.95, 1.95, -2.3, 1.3, 3.9], "RPBE": [-0.06, 0.0, 13.0, 13.1, 13.1], "log10_prefactor": 18.5}]}, "the_precursor_alone": {"about": "One dose and purge of the precursor on the clean face at 400 °C, in rev-vdW-DF2's simulation.", "gases_given_off_less_taken_up_per_nm2": {"H2(g)": 11, "CO(g)": 3.3, "Rh(acac)(cod)(g)": -1.7}, "left_on_each_nm2": {"CCHCHC*": 2.9, "CCHCHCHC*": 1.4}, "one_of_its_routes": "Rh(acac)(cod)(g) → Rh(s) + CCHCHCHC* + 3/2 CCHCHC* + 2 CO(g) + 13/2 H2(g)", "steps": [{"step": "Rh(acac)(cod)(g) → Rh(acac)(cod)*", "values": "as above"}, {"step": "Rh(acac)(cod)* → Rh(cod)* + acac*", "values": "as above"}, {"step": "Rh(cod)* → Rh(cyclo[CH2CH2CHCHCH2CHCHCH])* + H*", "values": "as above"}, {"step": "Rh(cyclo[CH2CH2CHCHCH2CHCHCH])* → Rh* + cyclo[CH2CH2CHCHCH2CHCHCH]*", "values": "as above"}, {"step": "cyclo[CH2CH2CHCHCH2CHCHCH]* → cyclo[CH2CHCHCHCH2CHCHCH]* + H*", "values": "as above"}, {"step": "cyclo[CH2CHCHCHCH2CHCHCH]* → cyclo[CCHCH2CHCHCHCH2CH]* + H*", "values": "as above"}, {"step": "cyclo[CCHCH2CHCHCHCH2CH]* → cyclo[CCCH2CHCHCHCH2CH]* + H*", "values": "as above"}, {"step": "cyclo[CCCH2CHCHCHCH2CH]* → cyclo[CCCH2CHCHCCH2CH]* + H*", "values": "as above"}, {"step": "cyclo[CCCH2CHCHCCH2CH]* → cyclo[CCCH2CHCHCCHCH]* + H*", "values": "as above"}, {"step": "cyclo[CCCH2CHCHCCHCH]* → cyclo[CCCHCHCCHCHCH]* + H*", "values": "as above"}, {"step": "cyclo[CCCHCHCCHCHCH]* → CCHCHCHCCHCHC*", "values": "as above"}, {"step": "acac* → CH3C(O)CHC(CH2)O* + H*", "values": "as above"}, {"step": "CH3C(O)CHC(CH2)O* → CH2C(O)CHC(CH2)O* + H*", "values": "as above"}, {"step": "CH2C(O)CHC(CH2)O* → CH2C(O)CHC(CH)O* + H*", "values": "as above"}, {"step": "CH2C(O)CHC(CH)O* → CH2C(O)CHCO* + CH*", "values": "as above"}, {"step": "CCHCHCHCCHCHC* → CCHCHCHC* + CHCHC*", "rev-vdW-DF2": [0.22, 1.32, 0.3, 2.7, 4.4], "r²SCAN+rVV10": [0.16, 1.37, -0.3, 2.2, 4.0], "optB88-vdW": [0.2, 1.28, 0.7, 3.0, 4.7], "RPBE": [0.06, 1.23, 1.3, 3.5, 5.1], "bonds_at_the_saddle": "C–C 2.01 Å", "log10_prefactor": 14.3}, {"step": "CH2C(O)CHCO* → CH2C(CH)O* + CO*", "values": "as above"}, {"step": "CH2C(CH)O* → CH2C(C)O* + H*", "values": "as above"}, {"step": "CH2C(C)O* → CH2CO* + C*", "values": "as above"}, {"step": "CH2CO* → CHCO* + H*", "rev-vdW-DF2": [-0.17, 0.5, 9.6, 10.3, 10.8], "r²SCAN+rVV10": [-0.14, 0.56, 8.9, 9.7, 10.3], "optB88-vdW": [-0.12, 0.55, 9.0, 9.8, 10.4], "RPBE": [-0.26, 0.4, 10.6, 11.2, 11.6], "bonds_at_the_saddle": "C–H 1.54 Å", "log10_prefactor": 14.7}, {"step": "CHCO* → CO* + CH*", "rev-vdW-DF2": [-1.19, 0.24, 11.0, 11.4, 11.7], "r²SCAN+rVV10": [-1.33, 0.2, 11.4, 11.8, 12.0], "optB88-vdW": [-1.13, 0.32, 10.1, 10.7, 11.0], "RPBE": [-1.11, 0.31, 10.2, 10.8, 11.1], "bonds_at_the_saddle": "C–C 1.59 Å", "log10_prefactor": 13.5}, {"step": "CO* → CO(g)", "times": "2", "values": "as above"}, {"step": "2 CH* → C2H2*", "times": "1/2", "values": "as above"}, {"step": "C2H2* → CHC* + H*", "times": "1/2", "rev-vdW-DF2": [0.27, 0.97, 4.6, 6.2, 7.3], "r²SCAN+rVV10": [0.17, 0.93, 5.1, 6.6, 7.7], "optB88-vdW": [0.4, 1.09, 3.3, 5.1, 6.4], "RPBE": [0.39, 1.09, 3.3, 5.1, 6.4], "bonds_at_the_saddle": "C–H 1.61 Å", "log10_prefactor": 14.7}, {"step": "CHC* + CH* → CHCHC*", "times": "1/2", "rev-vdW-DF2": [0.07, 1.21, 0.1, 2.3, 3.9], "r²SCAN+rVV10": [0.16, 1.35, -1.4, 1.2, 2.9], "optB88-vdW": [0.0, 1.17, 0.5, 2.7, 4.2], "RPBE": [0.01, 1.19, 0.3, 2.5, 4.1], "bonds_at_the_saddle": "C–C 2.00 Å", "log10_prefactor": 13.0}, {"step": "CHCHC* + CH* → CHCHCHC*", "times": "1/2", "rev-vdW-DF2": [0.0, 0.92, 3.0, 4.7, 5.9], "r²SCAN+rVV10": [0.09, 1.05, 1.6, 3.6, 5.0], "optB88-vdW": [0.0, 0.94, 2.7, 4.5, 5.7], "RPBE": [0.01, 0.95, 2.7, 4.5, 5.7], "bonds_at_the_saddle": "C–C 1.94 Å", "log10_prefactor": 12.8}, {"step": "CHCHCHC* → CCHCHC* + H*", "times": "1/2", "values": "as above"}, {"step": "CHCHC* + C* → CCHCHC*", "rev-vdW-DF2": [-0.54, 0.99, 2.3, 4.2, 5.5], "r²SCAN+rVV10": [-0.39, 1.15, 0.7, 2.8, 4.3], "optB88-vdW": [-0.56, 1.0, 2.2, 4.1, 5.4], "RPBE": [-0.59, 0.99, 2.4, 4.2, 5.5], "bonds_at_the_saddle": "C–C 2.08 Å", "log10_prefactor": 12.9}, {"step": "2 H* → H2*, with no saddle by assumption", "times": "13/2", "note": "Many starts of H2* fell apart as they relaxed on the learned potential PET-MAD, so the simulation lets it split and rejoin with no saddle, beside any path that has one. DFT didn't test that.", "reaction_energy_eV": {"rev-vdW-DF2": 0.57, "r²SCAN+rVV10": 0.62, "optB88-vdW": 0.53, "RPBE": 0.53}}, {"step": "H2* → H2(g)", "times": "13/2", "rev-vdW-DF2": [0.47, 0.47, 9.4, 10.2, 10.7], "r²SCAN+rVV10": [0.65, 0.65, 7.4, 8.6, 9.3], "optB88-vdW": [0.39, 0.39, 10.3, 10.9, 11.3], "RPBE": [0.22, 0.22, 12.0, 12.3, 12.6], "log10_prefactor": 14.3}, {"step": "Rh* → Rh(s)", "values": "as above"}]}, "by_thermodynamics": {"about": "Each reactant's most favourable overall reaction by itself or with the film, whatever its rate, among the calculated solids and this network's gases, by rev-vdW-DF2's free energy at 300 °C.", "Rh(acac)(cod)": {"reaction": "Rh(acac)(cod)(g) → Rh(s) + 29/4 C(s) + CO2(g) + 19/4 CH4(g)", "electronic energy, and free energy at 200, 300 and 400 °C with each gas at 1 bar, in eV": {"rev-vdW-DF2": [-4.42, -7.87, -8.51, -9.13], "r²SCAN+rVV10": [-4.42, -7.87, -8.51, -9.14], "optB88-vdW": [-4.48, -7.93, -8.57, -9.19], "RPBE": [-4.36, -7.81, -8.45, -9.07]}, "agreement": "The functionals agree on the sign at 300 °C, where they differ by up to 0.12 eV, or 1% of its mean size."}, "CH3OH": {"reaction": "CH3OH(g) → 1/4 CO2(g) + 3/4 CH4(g) + 1/2 H2O(g)", "electronic energy, and free energy at 200, 300 and 400 °C with each gas at 1 bar, in eV": {"rev-vdW-DF2": [-0.68, -0.99, -1.04, -1.09], "r²SCAN+rVV10": [-0.7, -1.01, -1.06, -1.11], "optB88-vdW": [-0.68, -0.99, -1.04, -1.1], "RPBE": [-0.78, -1.09, -1.15, -1.2]}, "agreement": "The functionals agree on the sign at 300 °C, where they differ by up to 0.11 eV, or 10% of its mean size."}}, "decomposition_in_the_gas": {"method": "Single points in Gaussian bases in our DFT code, on PBE0-D3(BJ) structures, for the single steps that a search with the learned potential OrbMol-v2 found likeliest. Saddles have transition-state theory's rates, and bonds that break without one a ceiling, from rejoining at every collision. The rates are for 10 Pa of the vapour in 100 Pa of N2, and are forward ones alone, so less is lost where the products rejoin. Surfaces, chains and routes of several steps aren't counted, and can be far faster. Against 5 measured rates of silanes' and aluminium alkyls' eliminations at high pressure, the rates were off by a mean factor of 18.1 in ωB97M-V, 19.8 in PBE0-D3(BJ) and 86.0 in r²SCAN-D4. As free-energy barriers, in ωB97M-V, 8 differences between them of over 0.2 eV (0.68 on average) were 29% off, and 100% had the right sign. So ωB97M-V missed our pass mark (tenfold, with differences under 50% off and 85% right in sign). No transition metal's rate was checked, nor the slowing at low pressure. These rates aren't in the simulation.", "Rh(acac)(cod)": {"fastest_at_400_°C": "Rh(acac)(cod) → Rh(CH3)(cod) + CH3C(O)CHCO", "doubts": ["A cyclic diene can pass its hydrogens to the metal and on to another ligand, or lose them as H2, in several steps, which the total lacks."], "log10 of a ceiling on the calculated channels' forward rate per second at 200, 300 and 400 °C": {"ωB97M-V": [-12.1, -6.2, -2.0], "PBE0-D3(BJ)": [-12.2, -6.2, -2.1], "r²SCAN-D4": [-12.0, -6.1, -1.9], "ωB97M(2)": [-13.1, -7.0, -2.7], "CCSD(T)": [-12.6, -6.6, -2.4]}}, "CH3OH": {"fastest_at_400_°C": "CH3OH → CH3 + OH", "log10 of a ceiling on the calculated channels' forward rate per second at 200, 300 and 400 °C": {"ωB97M-V": [-27.2, -20.1, -15.0], "PBE0-D3(BJ)": [-26.3, -19.3, -14.4], "r²SCAN-D4": [-24.5, -17.9, -13.2], "ωB97M(2)": [-27.5, -20.3, -15.2], "CCSD(T)": [-26.8, -19.7, -14.8]}}}}, "simulated_growth": {"about": "Simulated every 25 °C. Growth is the metal's atoms a nm² in the last cycle, and counts from 0.15. It's unlimited, as in chemical vapour deposition, if it's over 30 or if a dose of the precursor by itself still deposits over a quarter as much after 200 to 1,900 s of it, on the shared steps, which lack any traps or routes that this cycle's add. That deposit may then still be changing, by tenfold or more. What one reactant deposits otherwise is named at about that share, and etching is a net loss of the metal. Such rates assume an endless supply of gas. Self-limited growth needn't be saturated, since the cycle may clear the residues that stop a reactant by itself. A window is where growth is self-limited, the metal's share of the deposit is within 9 at.% of the film's, the precursor doesn't go on depositing with its residues, and no foreign solid is named. One is named only if it's favoured at the end of every dose (in unlimited growth, of the precursor's), among the elements and the incomplete set of compounds, nearly all binary, that were calculated. The face also has to hold over one atom a nm² of each of its foreign elements, even if only in whole ligands, so a solid may be favoured within a window too. Of several, the one that gains most for each of its atoms is named, though another may be more stable. Where the cycles swing, and no solid passes that test in all of them, one that passes it in over half of them is named. Wherever growth passed those tests as self-limited, up to five cycles were also run with the precursor's dose 100 times as long, and likewise with that of any co-reactant with Al or Zn. The precursor's part of a deposit is its metal, and that co-reactant's is all the rest. Unless that part was then under 4.5 atoms a nm², or under 7.5 times the usual growth, whole runs followed with the dose 10 and 100 times as long, and one that swings gives its mean. A rise from one length to the next is steep if each usual dose's length adds over 0.15 atoms a nm², and over a quarter of the usual growth. Growth doesn't count as self-limited where that part passes 45 atoms a nm² (80 for the precursor on a metal, with a co-reactant of Si or B, or with one of Al or Zn where the precursor alone deposits under 0.15) with or after a steep rise, even if it then levels off. Where the hundredfold dose gave under 45, but over 13.5 and over 22.5 times the usual growth, a dose 1,000 times as long was run too, which counts only if its own rise is steep. All those runs start from the clean face, which a longer dose can poison sooner, so a rise can be missed. The amounts are given up to 400 °C, and not for the further runs. All four functionals put every checked deposition from a halide, a carbonyl or RuO4 too far uphill, by about half of its enthalpy's mean size, so a lack of growth, or etching, may be false even where they agree.", "doubt": "The precursor's carbon has no sink in the model's main runs, so any that stays shuts the face, and limits the growth by assumption. A lack of deposition by the precursor alone, or a window's upper end, is therefore no sign that it's stable. In the other limit, if its carbon can also become graphite with no barrier, which may be too easy, the precursor alone first goes on depositing at 375 °C in rev-vdW-DF2. Only bare C atoms and chains become graphite, so any other fragments can jam the face, and delay that by over 100 K.", "rev-vdW-DF2": {"outcomes": {"50 to 650 °C": "no growth of Rh, with solid C favoured"}, "°C": [100, 150, 200, 250, 300, 350, 400], "Rh in a cycle": [0, 0, 0, 0, 0, 0, 0], "Rh from the precursor alone, with no sink for its carbon": [0, 0, 0, 0, 0, 0, 0], "Rh from the precursor alone, if its residues can form solids, and its carbon graphite, with no barrier": [0, 0, 0, 0, 0, 0, 2.6], "C left in broken ligands by its first dose": [12, 18, 19, 18, 18, 18, 18], "at_400_°C_where_the_cycles_give_no_growth": {"left_on_each_nm2": {"CCHCHC*": 3.9, "CCHCHCHC*": 0.48}}}, "r²SCAN+rVV10": {"outcomes": {"50 to 650 °C": "no growth of Rh, with solid C favoured"}, "°C": [100, 150, 200, 250, 300, 350, 400], "Rh in a cycle": [0, 0, 0, 0, 0, 0, 0], "Rh from the precursor alone, with no sink for its carbon": [0, 0, 0, 0, 0, 0, 0], "Rh from the precursor alone, if its residues can form solids, and its carbon graphite, with no barrier": [0.0059, 0, 0, 0, 0, 0, 2.4], "C left in broken ligands by its first dose": [17, 18, 18, 18, 18, 18, 18], "at_400_°C_where_the_cycles_give_no_growth": {"left_on_each_nm2": {"CCHCHC*": 3.1, "CCHCHCHC*": 1.1}}}, "optB88-vdW": {"outcomes": {"50 to 625 °C": "no growth of Rh, with solid C favoured", "650 °C": "self-limited growth, with solid C favoured"}, "°C": [100, 150, 200, 250, 300, 350, 400], "Rh in a cycle": [0, 0, 0, 0, 0, 0, 0], "Rh from the precursor alone, with no sink for its carbon": [0.018, 0, 0, 0, 0, 0, 0], "Rh from the precursor alone, if its residues can form solids, and its carbon graphite, with no barrier": [0.021, 0, 0, 0, 0, 0, 0], "where_the_layer_swings_from_cycle_to_cycle_so_that_the_last_ones'_mean_is_given": "600 to 650 °C", "C left in broken ligands by its first dose": [14, 17, 22, 21, 20, 20, 19], "at_400_°C_where_the_cycles_give_no_growth": {"left_on_each_nm2": {"CCHCHC*": 3.0, "CCHCHCHC*": 1.1, "CCHCHCHCCHCHC*": 0.12}}}, "RPBE": {"outcomes": {"50 to 650 °C": "no growth of Rh"}, "°C": [100, 150, 200, 250, 300, 350, 400], "Rh in a cycle": [0, 0, 0, 0, 0, 0, 0], "Rh from the precursor alone, with no sink for its carbon": [0, 0, 0, 0, 0, 0, 0], "Rh from the precursor alone, if its residues can form solids, and its carbon graphite, with no barrier": [0, 0, 0, 0, 0, 0, 0], "C left in broken ligands by its first dose": [0, 0, 0, 0, 0, 0, 0], "at_400_°C_where_the_cycles_give_no_growth": {"left_on_each_nm2": {}, "most_limiting_step": "Rh(acac)(cod)* → Rh(cod)* + acac*, in the dose and purge of Rh(acac)(cod). Its barrier on the bare face is 0.08 eV. Made ten times faster both ways, it raises the growth a few cycles later from 1.2e-06 to 2.1e-06, the most of 48 tried that pile up no residue. Over the last 20 of 200 more cycles the mean growth is 2.3e-06 with that haste, and 1.2e-06 without."}}, "rev-vdW-DF2, if every adsorbate crowds every other": {"50 to 650 °C": "no growth of Rh, with solid C favoured"}}, "one_simulated_cycle": {"about": "Cycle 100 of rev-vdW-DF2's simulation at 400 °C, on each nm². Only the largest amounts are given.", "doses": [{"dose": "Rh(acac)(cod)", "gases_given_off_less_taken_up": {}, "left_after_its_purge": {"CCHCHC*": 3.9, "CCHCHCHC*": 0.48}}, {"dose": "CH3OH", "gases_given_off_less_taken_up": {"H2(g)": 0.0087, "CH3OH(g)": -0.0057}, "left_after_its_purge": {"CCHCHC*": 3.9, "CCHCHCHC*": 0.48}}]}, "simulated_window_up_to_400_°C": {"rev-vdW-DF2": "none", "r²SCAN+rVV10": "none", "optB88-vdW": "none", "RPBE": "none", "agreement": "No functional has one.", "rev-vdW-DF2, if every adsorbate crowds every other": "none"}}